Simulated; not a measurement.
{"material": "amorphous Bi₅₈Nb₃₅Ti₇ oxide", "nominal_atomic_percent": {"Bi": 20.1, "Nb": 12.13, "O": 65.34, "Ti": 2.43}, "how_its_cells_were_made": "The learned potential PET-MAD-S 1.6 cooled 6 melts of about 100 atoms (starting temperature 3400 to 4100 K) at 74 to 90 K/ps, with its pressure corrected to DFT's, to 45% of their starting temperature, and then to 300 K in a few ps. VASP, in r²SCAN+rVV10 without spin, then relaxed each glass's atoms and volume at 0 K. Springs kept the hot anions from pairing. So fast a quench leaves more disorder than a real glass has, and the composition may really crystallise or unmix.", "cell": "Number 4 of 6. One cell's values scatter about the glass's.", "atoms_in_the_cell": {"Bi": 20, "Nb": 12, "O": 66, "Ti": 3}, "structure": {"method": "A learned potential's quench, last relaxed in r²SCAN+rVV10 by our DFT code.", "cubic_cell_side_angstrom": 11.661, "positions_angstrom": {"Bi": [[3.63, 3.82, 4.31], [7.46, 1.05, 9.79], [5.77, 9.23, 5.41], [4.38, 0.39, 3.62], [4.12, 6.0, 7.04], [6.45, 1.68, 6.05], [1.45, 10.9, 8.79], [2.56, 3.82, 10.21], [0.37, 3.37, 2.18], [9.59, 10.37, 7.69], [3.86, 9.08, 1.84], [5.48, 6.53, 10.69], [10.85, 1.95, 7.55], [1.16, 7.38, 10.2], [0.1, 11.1, 1.83], [8.53, 1.98, 1.57], [8.95, 5.53, 1.27], [6.43, 5.63, 3.73], [9.61, 7.94, 4.68], [2.28, 8.77, 5.42]], "Nb": [[11.01, 2.5, 11.03], [9.39, 0.86, 4.51], [0.86, 7.31, 2.3], [9.32, 9.75, 10.96], [9.58, 4.19, 5.0], [7.65, 4.55, 7.78], [10.0, 5.73, 9.65], [7.19, 8.59, 2.02], [5.51, 3.39, 1.06], [1.18, 0.24, 5.45], [5.11, 9.96, 9.84], [3.63, 0.87, 0.35]], "O": [[5.85, 9.91, 2.15], [4.89, 11.56, 11.08], [9.31, 5.88, 4.01], [2.12, 6.29, 6.42], [4.27, 8.1, 6.33], [10.11, 0.01, 3.0], [3.81, 9.79, 4.22], [3.59, 10.17, 8.95], [4.89, 4.61, 2.47], [1.1, 8.83, 8.77], [7.79, 1.39, 3.69], [2.54, 1.13, 4.41], [2.14, 10.7, 6.66], [11.22, 1.35, 0.98], [3.37, 11.16, 1.86], [3.87, 2.85, 11.59], [8.84, 11.18, 5.59], [6.51, 5.87, 8.63], [2.05, 0.41, 11.38], [4.67, 8.83, 11.44], [9.18, 2.19, 10.9], [6.45, 10.94, 8.95], [9.01, 2.52, 5.88], [1.15, 3.24, 0.21], [3.45, 2.22, 9.07], [6.2, 7.83, 3.9], [5.88, 4.42, 11.3], [11.16, 4.58, 5.91], [8.56, 9.07, 3.07], [0.53, 5.52, 1.97], [9.16, 3.87, 8.55], [6.49, 1.82, 0.76], [9.96, 3.14, 3.56], [1.53, 1.67, 7.02], [11.28, 1.33, 5.12], [10.68, 7.24, 10.62], [0.05, 1.63, 9.56], [7.99, 8.61, 0.32], [10.56, 10.37, 9.67], [6.87, 6.67, 1.76], [3.62, 5.83, 10.03], [1.46, 8.26, 0.81], [11.08, 8.08, 3.17], [3.47, 3.76, 6.56], [8.29, 11.26, 11.15], [6.46, 3.1, 7.68], [8.56, 5.53, 10.83], [10.52, 9.84, 0.72], [7.89, 4.87, 5.95], [7.34, 8.21, 6.67], [4.11, 1.92, 2.1], [4.52, 0.96, 6.59], [5.43, 2.8, 4.57], [7.56, 3.97, 1.83], [2.27, 7.45, 3.44], [8.97, 0.68, 8.27], [4.6, 5.6, 4.99], [0.14, 6.06, 8.51], [5.78, 8.22, 9.11], [11.08, 4.31, 10.26], [11.39, 11.47, 7.2], [11.37, 7.55, 6.0], [8.47, 8.82, 9.34], [10.24, 3.72, 1.09], [8.93, 6.37, 8.14], [0.84, 10.49, 4.31]], "Ti": [[7.46, 7.68, 8.35], [0.36, 6.09, 6.73], [3.28, 2.09, 7.31]]}}, "density": {"method": "The volume that VASP's r²SCAN+rVV10 gave after the learned potential's quench.", "known_error": "It was 4% from the measured density (root mean square) in 45 oxide glasses and dense films.", "g_per_cm3": 6.8}, "thermal_conductivity": {"method": "Calculated by the harmonic theory of Allen and Feldman, in r²SCAN+rVV10 without spin, by our plane-wave PAW DFT code. That relaxed the cell's atoms again at its volume, to 0.003 eV/Å, and found its force constants by perturbation theory, at 500 eV and Γ. They were interpolated to 4×4×4 wavevectors, with the long-ranged forces of the Born charges. A mode's diffusivity sums its couplings to the others by the heat flux, and we gave that sum's delta function a Gaussian's standard deviation of 0.89 meV, which is four spacings of the lower half of the modes. The modes have Bose–Einstein statistics, and the structure is frozen at every temperature. Anharmonicity, the long free paths of sound waves, any electrons' heat and a film's interfaces are left out.", "known_error": "It usually reads low, and it failed its check on films. For about 55 bulk oxide glasses at room temperature, it gave a median 0.8 of the measured value, and 0.65 to 1.1 for eight in ten. About a quarter of those were measured as diffusivities, which we multiplied by our own heat capacities. For 19 oxide and nitride films the median was 0.8 too, but that range was 0.5 to 1.6, and it predicted the changes between one laboratory's films no better than assuming none. In–Zn and In–Ga–Zn oxides read 0.45 to 0.75, and no oxide of Hf or Zr could be checked. Other temperatures are nearly unchecked, and the cold values can be much lower still, as Si₃N₄'s was at 100 K.", "cautions": ["Some of these results are doubtful; see the notes after them."], "at_300_k_w_per_m_k": 0.584, "along_x_y_and_z_at_300_k_w_per_m_k": [0.567, 0.564, 0.622], "by_temperature_w_per_m_k": {"100 K": 0.32, "150 K": 0.423, "200 K": 0.495, "250 K": 0.547, "300 K": 0.584, "400 K": 0.631, "500 K": 0.658, "600 K": 0.675}, "notes_on_the_results": {"cautions": ["In this cell, some interpolated modes away from Γ are imaginary, and are left out."]}}, "dielectric_response": {"method": "Perturbation theory in r²SCAN+rVV10 by our DFT code, on a shifted 2×2×2 mesh, with the ions' part from the harmonic modes at Γ. One soft mode can dominate that part in a cell.", "known_error": "These weren't themselves checked against measurements. In 356 oxide cells both constants were a median 2% above those of a method in VASP, whose static constant erred by about 25% against measured oxides. That one was 1.6 to 1.8 times too high for five of nine films with much La or Zr, and only 0.4 to 0.6 of the four highest measured constants, those of Nb₂O₅, SrTa₂O₆, LaLuO₃ and a bismuth borate.", "electronic_dielectric_constant": 4.9, "static_dielectric_constant": 32.4, "mean_born_charges_e": {"Bi": 4.29, "Nb": 5.64, "O": -2.53, "Ti": 4.58}}, "run_times": ["r²SCAN+rVV10 relaxation, perturbation theory with a field and Allen–Feldman sums in our DFT code (101 atoms): 831 s on 16 vCPUs (AMD EPYC)."]}